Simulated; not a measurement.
{"formula": "LaPd2Al4", "space_group": "Pnma", "property": "orbital make-up of the electronic states", "method": {"name": "r²SCAN, with Löwdin's projections of the states", "program": "our DFT code", "known_error": "In our tests on 61 crystals, our DFT code and VASP agreed within 0.05 eV on a centre and 1 point on a share nine times in ten, but another choice of orbitals often changes a share by 10 to 60% of itself, and typically moves a centre by 0.1 eV, or by 0.3 for an early metal's d and 0.7 for a metal's p."}, "notes": ["Our DFT code projects the states on free atoms' orbitals, made orthogonal by Löwdin's method, and our own script averages over energy, so counts and shares are approximate.", "A shell's centre is the mean energy of the middle 80% of its filled states, over all its element's atoms, and its marks are the means around their 10% and 90% points. Its count includes its share of the bonds, so a formally empty shell has one too.", "Energies are from the Fermi level, and states are counted down to −12 eV, or −17 for La 5d and Al 3p. A shell may have gaps between its marks, so its centre is a mean and needn't be a level. Weight in a distant band can pull a mark far out, and the centre too.", "Densities of states are of both spins, and are converged to about 5%, except beside narrow peaks and in dips. Those at the Fermi level are averaged over about 0.1 eV, so beside a steep edge they take in its tail.", "The rest of the states lies in shells that aren't named, such as most elements' outer s, or in no orbital, as between the atoms. Most metals' empty p shells aren't projected on, so their neighbours' counts and shares take in part of that weight.", "The d shell of La is wide enough to take in part of the neighbours' states, so its weight in the filled states and at the Fermi level can be too high.", "The f shell of La is empty in the free atom, so its count is mixed in from other states, and its weight in the filled states and at the Fermi level depends much on the projection."], "values": {"filled_shells": {"La 5d": {"electrons_per_atom": 2.2, "centre_eV": -2.02, "lower_mark_eV": -5.6, "upper_mark_eV": -0.3}, "La 4f": {"electrons_per_atom": 0.1, "centre_eV": -1.61, "lower_mark_eV": -4.7, "upper_mark_eV": -0.2}, "Pd 4d": {"electrons_per_atom": 9.3, "centre_eV": -4.03, "lower_mark_eV": -5.5, "upper_mark_eV": -2.5}, "Al 3p": {"electrons_per_atom": 2.1, "centre_eV": -3.25, "lower_mark_eV": -7.2, "upper_mark_eV": -0.6}}, "states_at_the_fermi_level_per_eV_per_atom": 0.36, "mean_states_per_eV_per_atom_in_ranges_from_the_fermi_level": {"−1.5 to 0 eV": 0.47, "−0.3 to 0 eV": 0.4, "0 to 0.3 eV": 0.36, "0 to 1.5 eV": 0.31}, "shares_at_the_fermi_level_percent": {"Al 3p": 47, "La 5d": 26, "Pd 4d": 12, "La 4f": 3, "the rest": 13}, "states_at_the_fermi_level_per_eV_per_atom_of_its_element": {"La 5d": 0.66, "La 4f": 0.08, "Pd 4d": 0.15, "Al 3p": 0.3}}, "structure": {"cell": {"a": 17.357, "b": 4.239, "c": 7.16}, "sites": [["La", "4c", 0.1166, 0.25, 0.0144], ["Pd", "4c", 0.2362, 0.25, 0.5466], ["Pd", "4c", 0.4635, 0.25, 0.8392], ["Al", "4c", 0.0965, 0.25, 0.5016], ["Al", "4c", 0.2977, 0.25, 0.231], ["Al", "4c", 0.311, 0.25, 0.8498], ["Al", "4c", 0.4585, 0.25, 0.2155]], "relaxed_in": "r²SCAN", "starting_structure": "a calculated one from the Alexandria database"}, "ground_state": {"method": "r²SCAN", "program": "our DFT code", "energy_above_hull_meV_per_atom": 2, "magnetic_order": "none"}, "notes_on_the_results": {"notes": ["Within 1.5 eV of the Fermi level the density of states, per eV and atom and averaged over about 0.1 eV, is highest (0.61) at −1.25 eV. Within 1.5 eV of the Fermi level it is lowest (0.22) at +1.25 eV."]}, "run_times": {"this_property": ["Our DFT code, r²SCAN single point with density of states (28 atoms, 135 k-points, 576-point k-mesh for the density of states): 83 s on 16 vCPUs (AMD EPYC)."]}}